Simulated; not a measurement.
{"formula": "SnTe", "space_group": "Pnma", "property": "point defect", "of": {"defect": "F on Te's site"}, "method": {"name": "HSE06 supercell at one k-point, with the atoms held where r²SCAN+rVV10 left them after a search in PBEsol, and corrected for its size", "program": "VASP 6.6.1, with our DFT code for the band gap and the permittivities, and pydefect 0.10.1 for the correction", "known_error": "Twenty donors' levels were 0.13 eV from measured ones on average, but the eight deeper than 0.1 eV were 0.3 off and the worst 1.2."}, "notes": ["Charges from +1 to −1 were calculated, in a supercell of 48 atoms whose images lie 9.5 Å apart. There, at one mean-value k-point, away from Γ, VASP relaxed eleven defect structures with PBEsol, and then, with r²SCAN+rVV10, the best at each charge that the defect held. A relaxation stops, often at its first step in the second functional, once it is predicted to gain under 4 meV more in the first or 8 meV in the second, and that gain is counted. One that runs out of steps may have up to 50 meV left. The size correction (after Kumagai and Oba) uses a static permittivity of 26 to 54 by axis.", "Only the nearest neighbours are listed, so longer bonds may be left out.", "A shallow level's depth isn't the hybrid's own, since the model takes its mass and permittivity from the study in r²SCAN."], "caution": "The crystal's structure or ground state is in some doubt; see the notes after the results.", "structure": {"cell": {"a": 12.256, "b": 4.429, "c": 4.748}, "sites": [["Sn", "4c", 0.12, 0.25, 0.0922], ["Te", "4c", 0.358, 0.25, 0.0112]], "relaxed_in": "r²SCAN+rVV10", "starting_structure": "a calculated one from the Open Quantum Materials Database"}, "values": {"host_band_gap_eV": 0.47, "stable_charges": [1, 0], "transition_levels": [{"charges": "+1/0", "above_valence_band_eV": 0.47, "below_conduction_band_eV": 0.0, "kind": "shallow donor"}]}, "ground_state": {"method": "r²SCAN+rVV10", "program": "our DFT code", "energy_above_hull_meV_per_atom": 13, "magnetic_order": "none"}, "notes_on_the_results": {"notes": ["VASP then ran HSE06 on four of the defect's structures and on the perfect cell, with the atoms held. Those are the states that were stable in r²SCAN or might become so, and the hybrid hasn't tested any other charge. The valence-band top is the perfect cell's highest level, moved by r²SCAN's step from its k-point to the true top, and the gap of 0.5 eV is HSE06's by our DFT code. These values leave out spin–orbit coupling, which narrows the ground state's gap by 0.08 eV.", "As the Fermi level rises through the gap, the defect's charge goes from +1 to 0. (+1/0) is shallow: no deeper state of its electron was found, and a hydrogen-like model with a calculated band mass of 0.19 free-electron masses binds it by under 0.01 eV. No negative state was found to be stable in the gap (though the crossing (+1/−1) lies only 0.11 eV inside the conduction band).", "Counting from the valence-band top, the study from r²SCAN+rVV10's energies, in the same gap, has (+1/0) shallow, under 0.01 eV from the conduction-band bottom by a hydrogen-like model.", "At a charge of +1, it has 3 Sn at 2.16 to 3.52 Å, where Te had 5 Sn at 2.94 to 3.55 Å (of which 2 Sn are now 3.86 to 4.25 Å away), and lies 1.0 Å off the site.", "The remaining notes are on the crystal's structure and ground state.", "The crystal lies 13 meV per atom above another structure of this formula, a measured one (COD 4031692) in space group Fm-3m.", "In r²SCAN+rVV10, a gap as narrow as this crystal's is often half the real one, or less."]}, "run_times": {"this_property": ["Our DFT code, r²SCAN single point, 2 runs (8 atoms): 8 s (40 k-points) and 15 s (168 k-points) on 4 vCPUs (AMD EPYC).", "Our DFT code, r²SCAN single point with band energies (8 atoms, 100 k-points, bands at 121 k-points): 8 s on 16 vCPUs (AMD EPYC).", "Our DFT code, r²SCAN single point with band energies, 4 runs (8 atoms): from 10 s (72 k-points, bands at 4 k-points) to 14 s (100 k-points, bands at 10 k-points) on 4 vCPUs, summing to 48 s.", "Our DFT code, HSE06 single point with band energies (8 atoms, 72 k-points, bands at 8 k-points): 3.0 min on 16 vCPUs (AMD EPYC).", "Our DFT code, r²SCAN DFPT Γ-point phonons, permittivity and Born charges with their ground state (8 atoms, 168 k-points, further k-points of its own for the field's response): 1.7 min on 16 vCPUs (AMD EPYC).", "pydefect, finite-size charge corrections, 12 runs: 2 to 4 s each on 4 vCPUs, summing to 37 s.", "Its runs, timed or not, include those on the perfect crystal, and the semilocal search for the defect's structures."]}}